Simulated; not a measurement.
{"formula": "Ce5Ge3C", "space_group": "Pm", "property": "Bader charges", "method": {"name": "r²SCAN, with Bader's analysis of the density", "program": "our DFT code", "known_error": "In our tests on over 100 crystals, our DFT code's and VASP's mean charges of an element differed by 0.01 e in the median, and by about 0.3 e at most, in perchlorates, where our DFT code's match a calculation with all the electrons."}, "notes": ["Sites are numbered by element in the order of the structure's list, and are given only where an element's atoms differ by 0.05 e or more.", "A Bader charge is not an oxidation state: in a salt it's usually smaller, and in an alloy it also counts how the atoms share the space.", "Our own script averages the atoms' charges, and gives any maximum of the density on a bond between two like atoms of a non-metal or metalloid to those atoms.", "The remaining notes are on the crystal's structure and ground state.", "r²SCAN leaves the 4f electron of trivalent Ce at the Fermi level, which can make an insulator a metal. A partly filled 4f shell has several states in r²SCAN, and a calculation can end in one that is up to 0.1 eV per atom above the lowest.", "r²SCAN can give a metal moments that are too large, or that the real one lacks, and can choose the wrong order."], "caution": "Some of these results are doubtful; see the notes after them.", "values": {"mean_charges_e": null}, "structure": {"cell": {"a": 8.845, "b": 6.38, "c": 8.847, "beta": 119.94}, "sites": [["Ce", "1a", 0, 0, 0], ["Ce", "1a", 0.2188, 0, 0.4492], ["Ce", "1a", 0.4495, 0, 0.2256], ["Ce", "1b", 0.2213, 0.5, 0.9964], ["Ce", "1b", 0.4443, 0.5, 0.4488], ["Ce", "1b", 0.9925, 0.5, 0.2191], ["Ce", "2c", 0.5536, 0.2763, 0.8883], ["Ce", "2c", 0.8861, 0.2247, 0.5554], ["Ge", "1a", 0.2302, 0, 0.8313], ["Ge", "1a", 0.6121, 0, 0.6267], ["Ge", "1a", 0.8174, 0, 0.2082], ["Ge", "1b", 0.2072, 0.5, 0.6121], ["Ge", "1b", 0.622, 0.5, 0.2331], ["Ge", "1b", 0.8281, 0.5, 0.8182], ["C", "2c", 0.215, 0.2483, 0.2171]], "relaxed_in": "r²SCAN", "starting_structure": "a calculated one from the Materials Project"}, "ground_state": {"method": "r²SCAN", "program": "our DFT code", "energy_above_hull_meV_per_atom": 38, "magnetic_order": "ferromagnetic"}, "notes_on_the_results": {"notes": ["A run for this analysis departs from the ground state's: a moment differs by 1.35 μB. So one of the two isn't converged, or they are in different states. For that reason its figures, which follow, don't count as the crystal's values.", "Bader charges, in e, as each element's mean: Ce +1.33, Ge −1.63 and C −1.76.", "Where an element's atoms differ, their charges by site are: Ce1 +1.48, Ce2 +1.47, Ce3 +1.46, Ce4 +1.47, Ce5 +1.45, Ce6 +1.47, Ce7 +1.12 and Ce8 +1.12.", "The atoms' regions have mean volumes, in Å³, of: Ce 21.9, Ge 30.5 and C 15.4.", "The remaining notes are on the crystal's structure and ground state.", "The crystal's relaxation began in space group P6_3/mcm with 18 atoms in the primitive cell, and didn't keep that symmetry."]}, "run_times": {"this_property": ["Our DFT code, r²SCAN single point with Bader charges, with its SCF unconverged (18 atoms, 192 k-points, spin-polarised): 14 min on 16 vCPUs (AMD EPYC).", "Our DFT code, r²SCAN single point with Bader charges (18 atoms, 192 k-points, spin-polarised): 30 min on 32 vCPUs (Intel Xeon).", "Together these used 20 vCPU-hours."]}}